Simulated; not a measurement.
{"formula": "CoI2", "space_group": "P-3m1", "property": "relaxed structure and ground state", "method": {"name": "r²SCAN", "program": "VASP 6.6.1", "in_general": "The crystal is relaxed with density functional theory in VASP, a plane-wave PAW code, using r²SCAN, a meta-GGA functional, with spin. DFT starts from a learned potential's guess (PET-MAD or PET-OMat) where that lies near the starting structure, and from the starting structure too where the guess goes far. A few collinear magnetic orders are tried wherever a moment survives, and the relaxation keeps the starting symmetry unless such an order lowers it. All this is at 0 K, for perfectly ordered crystals, without zero-point energy, spin–orbit coupling, a Hubbard U or long-range dispersion forces. VASP gives the energies, forces and stresses, and our own optimiser moves the atoms and the cell, with the stress corrected for the finite cutoff.", "caveats": ["Spin–orbit coupling, which is left out, may narrow this gap. In our tests on 207 iodides, pooled over methods from PBE and r²SCAN to hybrids and G₀W₀, it took 0.2 eV off the gap in the median, and up to 0.5."]}, "caution": "Some of these results are doubtful; see the notes after them.", "structure": {"cell": {"a": 4.047, "c": 6.888}, "sites": [["Co", "1a", 0, 0, 0], ["I", "2d", "1/3", "2/3", 0.2239]], "relaxed_in": "r²SCAN", "starting_structure": "a calculated one from the Materials Project", "before_relaxation": {"space_group": "P-3m1", "cell": {"a": 3.892, "c": 6.634}, "sites": [["Co", "1a", 0, 0, 0], ["I", "2d", "1/3", "2/3", 0.2228]]}}, "values": {"volume_Å3_per_atom": 32.56, "density_g_per_cm3": 5.32, "formation_energy_eV_per_atom": -0.262, "cohesive_energy_eV_per_atom": 2.66, "band_gap_eV": 1.09, "least_direct_gap_eV": 1.14, "magnetic_order": "antiferromagnetic", "net_spin_moment_μB_per_formula_unit": 0.0, "largest_atomic_spin_moment_μB": 2.52}, "measured": ["Measured at an unlisted temperature: a = 3.960 Å and c = 6.650 Å (Wyckoff, Crystal Structures, volume 1, 1963; COD 9009100). The relaxed volume is 8.2% larger. Only the cell is compared, since that entry's coordinates are uncertain."], "notes_on_the_results": {"notes": ["Relaxed CoI₂: space group P-3m1, 3 atoms in the primitive cell, 32.56 Å³ per atom, 5.32 g/cm³", "Neighbours: Co has 6 I at 2.80 Å [CoI₆ octahedron]. I has 3 Co at 2.80 Å.", "The strongest bonds, judged by their lengths, form layers, and the shortest contact between those is I–I at 4.46 Å.", "Formation energy: −0.262 eV per atom, from ferromagnetic fcc Co (space group Fm-3m, lower in r²SCAN than its usual form) and solid I₂ (space group Cmce).", "Cohesive energy: 2.66 eV per atom, from free atoms. The elements' own are Co 4.70, I 1.25. These all leave out spin–orbit coupling, which usually lowers a free atom's energy more than a bound one's, and so would probably lower the crystal's cohesive energy by up to about 0.24 eV per atom.", "Magnetism: antiferromagnetic, with no net moment. Spins are opposed in 1/3 of the Co–Co pairs at 4.05 Å. The spins form (101) layers 3.1 Å apart, two up and two down. The moments within atomic spheres, whose radii are about 0.4 of each atom's shortest bond and so grow with it, are Co ±2.52; I ±0.14 and ±0.05 μB.", "This is the lowest state found from ten collinear starts. On the structure relaxed from parallel spins, rougher runs with fewer k-points give the states these energies in meV per Co, by the share of Co–Co pairs that are opposed: this order (1/3 at 4.05 Å and half at 6.91 Å), −7.7; 1/3 at 4.05 Å and all at 6.91 Å, −6.4; 2/3 at 4.05 Å and all at 6.91 Å, −5.9; none at 4.05 Å and all at 6.91 Å, −4.0; parallel, 0. With each relaxed and with the full k-points, this state lies 8.4 meV per Co below parallel spins. The list leaves out further states, from −2.1 up.", "This order shifts atoms by up to 0.01 Å, which is averaged out in the structure above.", "Band gap (r²SCAN): 1.09 eV, indirect. The least direct gap is 1.14 eV. That is in the zone of the magnetic cell, which is 4 times as large as the crystal's primitive cell and folds its bands. Spin–orbit coupling, which is left out, may narrow this gap. In our tests on 207 iodides, pooled over methods from PBE and r²SCAN to hybrids and G₀W₀, it took 0.2 eV off the gap in the median, and up to 0.5."]}, "run_times": {"this_calculation": ["VASP, r²SCAN single point, 12 runs (light settings): from 31 s (3 atoms, 75 k-points) to 21 min (6 atoms, 36 k-points, spin-polarised) on 4 vCPUs (AMD EPYC), summing to 72 min.", "VASP, r²SCAN single point, 3 runs (12 atoms, 48 k-points, spin-polarised, light settings): 25 to 36 min each on 16 vCPUs, summing to 89 min.", "The learned potential PET-OMat, finite-difference Hessian to precondition DFT's relaxation, 5 runs: from 7 s (3 atoms) to 14 s (6 atoms) on 4 vCPUs (AMD EPYC), summing to 58 s.", "VASP, r²SCAN relaxation (3 atoms, 144 k-points, spin-polarised, 7 steps): 23 min on 4 vCPUs (AMD EPYC).", "VASP, r²SCAN relaxation, 3 runs (spin-polarised): from 2.8 min (3 atoms, 243 k-points, 3 steps) to 14 min (6 atoms, 256 k-points, 5 steps) on 16 vCPUs, summing to 21 min.", "VASP, r²SCAN relaxation (12 atoms, 128 k-points, spin-polarised, 3 steps): 56 min on 32 vCPUs (Intel Xeon).", "VASP, r²SCAN single point with band energies (12 atoms, 128 k-points, bands at 73 k-points, spin-polarised): 18 min on 32 vCPUs (Intel Xeon).", "Together these used 75 vCPU-hours."]}}